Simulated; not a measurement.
{"material": "amorphous Ca₀.₉Hf₀.₁O₁.₁ on 4H-SiC", "family": "amorphous insulators on GaN and silicon carbide", "design": {"channel": "4H-SiC", "host": "Ca", "guest": "Hf", "share": 0.1, "nitrogen": 0}, "what": "one cell of amorphous Ca₀.₉Hf₀.₁O₁.₁", "formula": "Ca47Hf5O57", "method": "Quenched from the melt with the learned potential PET-MAD, which also gave the vibrations, and relaxed with its cell in r²SCAN (our DFT code). The gap with vibrations is from one snapshot, so its difference from the gap at rest is noisy. A gap is at Γ. It passes over one filled level for every 20 anions, and up to as many empty ones that are spread over fewer than ten atoms. Our DFT code is version 0.2.0, and VASP is version 6.6.1, in our patched build r10. PET-MAD gives forces in two ways, as the gradient of its energy and by a quicker direct prediction, which needn't agree with it. This cell was quenched with the gradient, and the glasses in the method's own check against measurements with the direct forces. The optical permittivity is from r²SCAN in VASP.", "check_against_measurements": {"summary": "Barriers for holes were compared with 18 photoemission values from three groups, mostly of simple oxides on GaN. A change of insulator within one group's values was 0.63 eV off, against 1.03 eV for predicting no change, but among the metal oxides alone it was hardly better than predicting no change. Barriers for electrons failed the same check (1.6 eV off, no better than no change), and oxynitrides, the interface's own dipole and the other properties are unchecked.", "properties": {"barrier for holes": {"bar": "missed, with an error in a change of 0.63 eV, where 0.5 was allowed and predicting no change gives 1.03", "least_change_taken_as_resolved": "0.65 eV"}}, "failed": {"barrier for electrons": "an error in a change of 1.63 eV, against a bar of 0.50 and 1.60 for predicting no change"}}, "known_limit": "Against 12 measured cases on GaN and SiC, ten of this method's conduction edges were within about 0.8 eV, as often high as low. MgO's was about 3 eV too low, and that of an oxide of Al and Ti 1.5 eV too high. So a change in the barrier for electrons between insulators was no better than predicting none.", "caveats": ["By our own rule, a cell is partly crystallised if its cations' strongest Bragg peak is over half a perfect crystal's. Glassy ones have 0.15 to 0.4 of it, and some lie between.", "The hybrid's gaps of these glasses can miss those of real films by about 2 eV either way. Silica's is 9.9 eV against a measured 8.9 (Afanas'ev and Stesmans, 2000), and MgO's barriers on GaN are 2.3 eV for holes and 0.1 for electrons, against a measured 1.2 and 2.8 (Supardan and colleagues, 2019)."], "quench_ps": 13.8, "partly_crystallised": false, "density_g_cm3": 3.548, "optical_permittivity_zz": 3.326, "gap_ev": {"r2scan": 3.202, "hse06": 4.144, "dielectric_dependent_pbe0": 5.301, "dielectric_dependent_pbe0_with_vibrations": 5.253}, "cations": {"Ca": {"anions_around": 5.234, "median_bond_angstrom": 2.338}, "Hf": {"anions_around": 5.0, "median_bond_angstrom": 2.048}}, "largest_force_left_ev_angstrom": 0.021, "structure_from_learned_potential": {"lattice_angstrom": [[11.993, 0.0, 0.0], [0.0, 11.993, 0.0], [0.0, 0.0, 11.993]], "sites_fractional": [["O", 0.4179, 0.8792, 0.4501], ["O", 0.7998, 0.7365, 0.8067], ["O", 0.4854, 0.9242, 0.8718], ["Ca", 0.3974, 0.0648, 0.7857], ["O", 0.5342, 0.0582, 0.1137], ["O", 0.6481, 0.8214, 0.2617], ["Ca", 0.9545, 0.8392, 0.2495], ["Ca", 0.448, 0.8827, 0.6351], ["Ca", 0.2333, 0.8234, 0.4537], ["O", 0.1181, 0.8716, 0.3209], ["Ca", 0.8828, 0.8746, 0.9553], ["O", 0.5444, 0.5826, 0.296], ["O", 0.0679, 0.0986, 0.7276], ["Ca", 0.269, 0.5345, 0.4685], ["Ca", 0.7929, 0.3953, 0.6435], ["Hf", 0.6107, 0.3404, 0.819], ["Ca", 0.5785, 0.4496, 0.4238], ["Ca", 0.4737, 0.6987, 0.4271], ["O", 0.58, 0.6912, 0.9445], ["O", 0.7685, 0.253, 0.8081], ["Ca", 0.0095, 0.4079, 0.8789], ["Ca", 0.2465, 0.8031, 0.1812], ["Ca", 0.4339, 0.3322, 0.6073], ["Ca", 0.1862, 0.4069, 0.1186], ["O", 0.7977, 0.7614, 0.483], ["O", 0.9149, 0.5935, 0.647], ["Ca", 0.6396, 0.8222, 0.8197], ["O", 0.224, 0.3543, 0.6446], ["O", 0.9272, 0.6492, 0.3038], ["O", 0.6103, 0.3298, 0.2421], ["Ca", 0.5873, 0.4749, 0.138], ["O", 0.499, 0.2794, 0.4434], ["O", 0.8118, 0.0475, 0.5685], ["O", 0.7627, 0.138, 0.0541], ["Ca", 0.9185, 0.9802, 0.7068], ["O", 0.4457, 0.3941, 0.7946], ["Ca", 0.7116, 0.004, 0.1929], ["O", 0.341, 0.6419, 0.7983], ["O", 0.605, 0.052, 0.3572], ["Ca", 0.7329, 0.6533, 0.618], ["O", 0.2988, 0.6786, 0.3478], ["O", 0.5011, 0.063, 0.6339], ["O", 0.6461, 0.3986, 0.9748], ["Ca", 0.4001, 0.7579, 0.9305], ["Ca", 0.7268, 0.9275, 0.4414], ["Ca", 0.9671, 0.6857, 0.485], ["Ca", 0.9089, 0.5963, 0.1163], ["O", 0.5357, 0.1956, 0.8849], ["Hf", 0.9468, 0.6614, 0.7936], ["O", 0.2919, 0.1763, 0.3722], ["Ca", 0.9172, 0.1122, 0.4277], ["O", 0.2773, 0.911, 0.7078], ["Ca", 0.4972, 0.581, 0.7182], ["Ca", 0.7348, 0.662, 0.3317], ["O", 0.9522, 0.2677, 0.9792], ["O", 0.9821, 0.346, 0.6911], ["Ca", 0.2674, 0.4716, 0.8079], ["Ca", 0.4814, 0.9334, 0.2674], ["O", 0.719, 0.6202, 0.1258], ["O", 0.0672, 0.4769, 0.4407], ["Ca", 0.3695, 0.9912, 0.0369], ["Hf", 0.6171, 0.7544, 0.1039], ["Ca", 0.4035, 0.2965, 0.2804], ["Ca", 0.6007, 0.2366, 0.0814], ["Hf", 0.8512, 0.152, 0.9173], ["O", 0.9792, 0.0385, 0.935], ["O", 0.8563, 0.9846, 0.3073], ["O", 0.2015, 0.6068, 0.1176], ["O", 0.4442, 0.5273, 0.5398], ["Ca", 0.3691, 0.5742, 0.2047], ["O", 0.9119, 0.5633, 0.9256], ["Ca", 0.4422, 0.0945, 0.4586], ["Ca", 0.123, 0.701, 0.979], ["O", 0.0001, 0.4436, 0.1922], ["O", 0.1024, 0.5762, 0.7995], ["Ca", 0.1101, 0.579, 0.2834], ["O", 0.8553, 0.2646, 0.3455], ["O", 0.1871, 0.356, 0.9367], ["O", 0.4488, 0.7696, 0.1262], ["Ca", 0.0762, 0.4981, 0.6218], ["Ca", 0.8982, 0.4441, 0.3667], ["O", 0.1105, 0.2141, 0.1842], ["O", 0.2382, 0.8446, 0.9831], ["Ca", 0.6763, 0.1216, 0.6795], ["O", 0.266, 0.438, 0.3017], ["Ca", 0.1463, 0.3035, 0.364], ["O", 0.7057, 0.877, 0.0345], ["O", 0.0694, 0.1931, 0.4948], ["O", 0.5722, 0.7449, 0.656], ["O", 0.0287, 0.8096, 0.8056], ["O", 0.1537, 0.6778, 0.5531], ["Ca", 0.2036, 0.7386, 0.7215], ["Ca", 0.182, 0.0611, 0.2831], ["Ca", 0.7197, 0.5689, 0.9203], ["Ca", 0.6695, 0.2226, 0.3775], ["O", 0.6227, 0.3018, 0.6487], ["Ca", 0.6179, 0.0292, 0.9511], ["O", 0.7503, 0.505, 0.4749], ["Ca", 0.9274, 0.2684, 0.1682], ["O", 0.2778, 0.1115, 0.9247], ["O", 0.6759, 0.4976, 0.7539], ["Hf", 0.0968, 0.2365, 0.6461], ["Ca", 0.3706, 0.2867, 0.9477], ["Ca", 0.155, 0.9658, 0.8474], ["O", 0.3117, 0.9696, 0.2052], ["O", 0.9775, 0.7685, 0.0754], ["Ca", 0.1151, 0.1746, 0.9957], ["O", 0.7714, 0.0124, 0.827], ["O", 0.4051, 0.3858, 0.1048]]}, "structure_after_r2scan": {"lattice_angstrom": [[12.042, -0.159, -0.1], [-0.159, 11.861, 0.14], [-0.1, 0.14, 12.091]], "sites_fractional": [["O", 0.4209, 0.878, 0.4534], ["O", 0.8012, 0.7377, 0.8107], ["O", 0.4869, 0.9218, 0.8701], ["Ca", 0.3968, 0.0659, 0.7864], ["O", 0.5388, 0.0509, 0.1141], ["O", 0.6466, 0.8194, 0.2613], ["Ca", 0.953, 0.838, 0.2453], ["Ca", 0.4466, 0.8811, 0.6399], ["Ca", 0.2375, 0.8202, 0.4466], ["O", 0.1183, 0.8647, 0.3152], ["Ca", 0.8816, 0.8722, 0.9547], ["O", 0.5442, 0.5817, 0.2956], ["O", 0.0766, 0.1061, 0.7303], ["Ca", 0.2703, 0.5269, 0.4705], ["Ca", 0.7911, 0.3963, 0.648], ["Hf", 0.6091, 0.341, 0.8213], ["Ca", 0.5774, 0.4489, 0.4258], ["Ca", 0.4766, 0.6981, 0.4271], ["O", 0.579, 0.6885, 0.9472], ["O", 0.7674, 0.2567, 0.8107], ["Ca", 0.0103, 0.4111, 0.8764], ["Ca", 0.2444, 0.8, 0.1779], ["Ca", 0.4356, 0.3283, 0.6075], ["Ca", 0.1882, 0.4075, 0.1183], ["O", 0.7939, 0.758, 0.4794], ["O", 0.9138, 0.6008, 0.6465], ["Ca", 0.6417, 0.8232, 0.8205], ["O", 0.2243, 0.3631, 0.6407], ["O", 0.9264, 0.6473, 0.3049], ["O", 0.6017, 0.3274, 0.2391], ["Ca", 0.5796, 0.4752, 0.1346], ["O", 0.498, 0.2769, 0.4445], ["O", 0.8097, 0.0476, 0.5724], ["O", 0.7655, 0.1379, 0.0561], ["Ca", 0.9198, 0.9898, 0.7153], ["O", 0.4453, 0.3942, 0.7939], ["Ca", 0.715, 0.0019, 0.1952], ["O", 0.3442, 0.6459, 0.7888], ["O", 0.6058, 0.0501, 0.3576], ["Ca", 0.7321, 0.6536, 0.6192], ["O", 0.3009, 0.6771, 0.3481], ["O", 0.4979, 0.0661, 0.6355], ["O", 0.6435, 0.3991, 0.9767], ["Ca", 0.4006, 0.7543, 0.9298], ["Ca", 0.7245, 0.9249, 0.4432], ["Ca", 0.9654, 0.6965, 0.4818], ["Ca", 0.9082, 0.5937, 0.1189], ["O", 0.5344, 0.1949, 0.8905], ["Hf", 0.9467, 0.665, 0.7926], ["O", 0.2886, 0.1703, 0.3719], ["Ca", 0.9134, 0.1114, 0.4294], ["O", 0.2792, 0.9168, 0.7125], ["Ca", 0.4982, 0.5814, 0.7174], ["Ca", 0.7346, 0.6577, 0.3303], ["O", 0.9541, 0.2692, 0.9793], ["O", 0.982, 0.3494, 0.6915], ["Ca", 0.2672, 0.4734, 0.8022], ["Ca", 0.4834, 0.9299, 0.2658], ["O", 0.7202, 0.62, 0.1273], ["O", 0.0709, 0.4724, 0.4416], ["Ca", 0.3724, 0.9869, 0.0354], ["Hf", 0.6166, 0.7525, 0.105], ["Ca", 0.4013, 0.2962, 0.2813], ["Ca", 0.6044, 0.2329, 0.0827], ["Hf", 0.8494, 0.1537, 0.919], ["O", 0.9762, 0.0405, 0.9282], ["O", 0.8581, 0.9792, 0.312], ["O", 0.1994, 0.6074, 0.1203], ["O", 0.4485, 0.5266, 0.5394], ["Ca", 0.3685, 0.5759, 0.2077], ["O", 0.9162, 0.5661, 0.9278], ["Ca", 0.4415, 0.0891, 0.4581], ["Ca", 0.1191, 0.6974, 0.9798], ["O", 0.0014, 0.4419, 0.196], ["O", 0.1015, 0.5808, 0.7984], ["Ca", 0.1107, 0.5787, 0.2865], ["O", 0.852, 0.2604, 0.338], ["O", 0.1882, 0.3588, 0.935], ["O", 0.4483, 0.7675, 0.1239], ["Ca", 0.0728, 0.5074, 0.6188], ["Ca", 0.9003, 0.4403, 0.3686], ["O", 0.1125, 0.2132, 0.1793], ["O", 0.24, 0.8406, 0.9803], ["Ca", 0.6745, 0.1214, 0.6804], ["O", 0.267, 0.4354, 0.3041], ["Ca", 0.1453, 0.2993, 0.3611], ["O", 0.7092, 0.8758, 0.0365], ["O", 0.0629, 0.198, 0.4963], ["O", 0.5772, 0.7487, 0.6577], ["O", 0.0288, 0.815, 0.802], ["O", 0.1532, 0.6812, 0.552], ["Ca", 0.2022, 0.7433, 0.7203], ["Ca", 0.1834, 0.0565, 0.2746], ["Ca", 0.7213, 0.5718, 0.9225], ["Ca", 0.6672, 0.224, 0.3752], ["O", 0.6196, 0.3035, 0.6536], ["Ca", 0.6182, 0.0274, 0.9526], ["O", 0.7523, 0.4975, 0.4755], ["Ca", 0.9299, 0.2661, 0.1661], ["O", 0.2794, 0.1115, 0.9273], ["O", 0.6768, 0.501, 0.7561], ["Hf", 0.0958, 0.2445, 0.6438], ["Ca", 0.3705, 0.2894, 0.9494], ["Ca", 0.1578, 0.967, 0.8473], ["O", 0.3143, 0.9682, 0.2028], ["O", 0.9797, 0.7688, 0.0756], ["Ca", 0.1162, 0.1769, 0.9902], ["O", 0.7668, 0.0137, 0.8284], ["O", 0.3968, 0.392, 0.1055]]}, "run_times": ["r²SCAN and HSE06 on the channel's crystal in our DFT code (8 atoms): 8 s on 16 vCPUs (Intel Xeon).", "melt and quench of the insulator on the channel with PET-MAD, 10 runs (283 atoms): 723 to 1,580 s each on 16 vCPUs (AMD EPYC, Intel Xeon).", "r²SCAN relaxation of the stack in our DFT code, 10 runs (379 atoms): 249 to 815 s each on 16 vCPUs (AMD EPYC, Intel Xeon).", "melt, quench and vibrations of the glass with PET-MAD, on its energy's gradient, 6 runs (109 atoms): 3,673 to 3,803 s each on 4 vCPUs (AMD EPYC).", "r²SCAN relaxation of the glass in our DFT code, 6 runs (109 atoms): 80 to 2,000 s each on 16 vCPUs (AMD EPYC, Intel Xeon).", "levels of the glass in our DFT code, once with HSE06 and twice with dielectric-dependent PBE0, 6 runs (109 atoms): 350 to 1,003 s each on 16 vCPUs (AMD EPYC, Intel Xeon)."]}